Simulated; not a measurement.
{"step": "Ru(CH2CHCHCH2)(PhEt)* → Ru(cyclo[C(CHCH3)CHCHCHCHCH])(CH2CHCHCH2)* + H*", "abbreviations": {"PhEt": "ethylbenzene, C8H10"}, "face": "Ru(10-11)", "about": "Part of a network of reactions for the thermal atomic layer deposition of Ru on itself. The slab was cut from the crystal at rev-vdW-DF2's lattice (a = 2.711, c = 4.276 Å), and is 6.5 Å thick, with its lowest 50% of atoms held. In rev-vdW-DF2 its surface energy is 10% above that of the lowest face that was tried, (0001). In rev-vdW-DF2's tests of this slab with Cl, CO and an adatom, a finer k-mesh than the energies' moved an energy of adsorption by up to 0.02 eV (1.0%), a wider cell (where the site was the same) by 0.008 eV (0.4%), and more held layers by 0.09 eV (4.8%), where the percentages are of those energies' mean size.", "method": "Plane-wave PAW DFT in our DFT code. rev-vdW-DF2 made the structures and vibrations, from starts that learned potentials proposed, and r²SCAN+rVV10, optB88-vdW and RPBE are single points on those structures. optB88-vdW is close kin to rev-vdW-DF2, so their agreement shows little, and RPBE has no dispersion, so it binds large fragments too weakly. A star marks what is adsorbed. Each fragment is alone in its cell on a clean face, where a film that grows is crowded and rough. Energies are electronic, with no zero-point energy unless they say so. The slab is Ru96, with its lowest 48 atoms held, in a cell of 1.59 nm² by 25 Å, with a dipole correction. Its k-mesh is 2×2 shifted for structures and 2×2 shifted for energies, which are extrapolated from a Gaussian smearing of 0.2 eV. Each energy had a search for lower electronic states. rev-vdW-DF2's also tested for a magnet, and the other methods have spin only where it found one. Wavenumbers are with the slab held still, so by the reduced mass the stretch of a bond to one of its atoms is too low, by up to about half where that atom is much the lighter. Reactants and products are each at their lowest found, and apart, from runs that aren't among those timed here. For a metal complex that any cycle doses, a whole silane, H2, O2, O3 and N2O, that is only among the forms in which it lands from the gas. Free molecules and solids were relaxed in rev-vdW-DF2 too, in cells and meshes of their own, and each method has one cutoff for them and the slab. Atoms count as bonded within 1.22 times the sum of their covalent radii plus 0.1 Å, and hollows of different stacking aren't told apart.", "search": "The learned potential PET-MAD began 18 scans and 40 guesses with the bonds half made, and refined the lowest, which it also tried at 24 other places. Another learned potential climbed from 32 copies of the lowest tops. A second search began from a low pose of Ru(CH2CHCHCH2)(PhEt)* that DFT had relaxed. DFT tried 7 of the lowest paths, and a lower one may exist. Moves between sites and conformers are taken to be faster than the step. One calculator jumped between all these structures, which is the likely cause of any warning on its trajectory's energy.", "known_errors": ["Against 15 barriers of small molecules on Ru, Rh, Ir and NiAl, derived from measurements (three are those of functionals that match molecular beams, one of them RPBE), the mean absolute error was 0.41 eV (46% of the mean size) in rev-vdW-DF2, 0.50 (55%) in r²SCAN+rVV10, 0.35 (39%) in optB88-vdW and 0.16 (18%) in RPBE. On average rev-vdW-DF2 put the 7 from the gas 0.56 eV (77%) too low, the 5 splittings on the surface 0.29 eV (31%) too low and the 3 recombinations 0.28 eV (22%) too high. In rev-vdW-DF2, 29 differences between them of over 0.2 eV (0.87 on average) were 58% off, and 86% had the right sign. So rev-vdW-DF2 missed our pass mark (0.2 eV and 25%, with differences under 50% off and 85% right in sign). RPBE met it. Trends between faces are barely tested. No measured case had a halogen, a precursor or a large ligand, or was on Mo or a silicide.", "In all 26 whole reactions that were checked against tabulated enthalpies (of metal halides, carbonyls and RuO₄), all four methods put the way from the gaseous precursor to the film too far uphill, by a mean 1.6 to 1.9 eV a molecule (47% to 57% of the mean size). Their spread doesn't show this error, and how it's shared among the steps is unknown.", "A random 162 steps were searched again on PET-MAD alone, about three times as hard and from another seed. In rev-vdW-DF2 its top was over 0.1 eV lower (about 14% of a typical barrier) in 24, and that much higher in 11. Only 10 of the lower ones were converged saddles that lead to the products, and those were at most 0.5 eV lower.", "As a test of the program alone, VASP made r²SCAN+rVV10 single points on the same structures for 1099 steps of smaller fragments without spin. Its barriers differed from our DFT code's by a mean 0.004 eV (0.6% of their mean size), and by at most 0.03."], "outcome": "The top is a saddle that was converged on DFT's forces, with a negative curvature along its mode. DFT relaxations from its two sides gave the structures before and after it. Those could stop at 0.05 eV/Å, so either may be a shelf and no true minimum.", "top_above_the_reactants_eV": {"rev-vdW-DF2": 0.59, "r²SCAN+rVV10": 0.61, "optB88-vdW": 0.69, "RPBE": 0.88, "range": "0.29 eV, 42% of their mean size (0.10 eV without RPBE)"}, "top_above_the_free_molecule_eV": {"rev-vdW-DF2": -4.45, "r²SCAN+rVV10": -5.08, "optB88-vdW": -4.15, "RPBE": -1.08, "range": "4.00 eV, 108% of their mean size (0.93 eV without RPBE)", "signs": "agree"}, "reaction_energy_eV": {"rev-vdW-DF2": -0.62, "r²SCAN+rVV10": -0.71, "optB88-vdW": -0.6, "RPBE": -0.4, "range": "0.31 eV, 53% of their mean size (0.11 eV without RPBE)", "signs": "agree"}, "rates": {"about": "By transition-state theory, at kT/h over the highest in free energy of the top and the two sides, with no tunnelling, diffusion or count of equivalent paths. Where two fragments meet, a constant is per site, and is to be multiplied by both coverages. The adsorbate's atoms vibrate harmonically on a rigid slab, with imaginary modes and those under 50 cm⁻¹ raised to that, which understates the entropy of what is loosely bound.", "°C": [200, 300, 400], "forward": {"rev-vdW-DF2_zero_point_change_to_the_top_eV": -0.19, "rev-vdW-DF2_prefactor_over_the_top_at_300_°C_per_s": "1.4e+12", "log10_rate_constant_per_s": {"rev-vdW-DF2": [7.8, 8.6, 9.2], "r²SCAN+rVV10": [7.6, 8.5, 9.1], "optB88-vdW": [6.8, 7.8, 8.5], "RPBE": [4.8, 6.1, 7.1], "range": [3.0, 2.5, 2.1], "range_without_RPBE": [1.0, 0.8, 0.7]}}, "backward": {"rev-vdW-DF2_zero_point_change_to_the_top_eV": -0.1, "rev-vdW-DF2_prefactor_over_the_top_at_300_°C_per_s": "3.9e+12", "log10_rate_constant_per_s": {"rev-vdW-DF2": [0.8, 2.9, 4.4], "r²SCAN+rVV10": [-0.5, 1.9, 3.5], "optB88-vdW": [-0.1, 2.2, 3.8], "RPBE": [0.1, 2.3, 3.9], "range": [1.3, 1.0, 0.9], "range_without_RPBE": [1.3, 1.0, 0.9]}}, "from_the_gas": {"about": "Of an ideal gas that is trapped at every collision, and then either leaves or takes this step, on 15 sites a nm².", "collisions_per_site_and_s_at_10_Pa": [5000.0, 4500.0, 4200.0], "log10_chance_per_collision": {"rev-vdW-DF2": [0.0, 0.0, 0.0], "r²SCAN+rVV10": [0.0, 0.0, 0.0], "optB88-vdW": [0.0, 0.0, 0.0], "RPBE": [0.0, 0.0, 0.0], "range": [0.0, 0.0, 0.0], "range_without_RPBE": [0.0, 0.0, 0.0]}}}, "in_rev-vdW-DF2": {"apart": {"Ru(CH2CHCHCH2)(PhEt)*": "Ru to 5 Ru; C to 2 Ru (×2); C to 1 Ru (×6)", "Ru(cyclo[C(CHCH3)CHCHCHCHCH])(CH2CHCHCH2)*": "Ru to 4 Ru; C to 1 Ru (×7); C to 2 Ru", "H*": "H to 3 Ru"}, "along_the_path": {"before": {"eV_against_the_top_on_the_structures_mesh": -0.61, "parting_C16–H17_Å": 1.11, "bonded": "Ru to 5 Ru; C to 2 Ru; C to 1 Ru (×7)"}, "top": {"eV_against_the_top_on_the_structures_mesh": 0.0, "parting_C16–H17_Å": 1.53, "bonded": "Ru to 5 Ru; C to 2 Ru; H to 1 Ru (×2); C to 1 Ru (×7)"}, "after": {"eV_against_the_top_on_the_structures_mesh": -0.71, "parting_C16–H17_Å": 3.03, "bonded": "Ru to 5 Ru; C to 2 Ru; C to 1 Ru (×7); H to 2 Ru"}}, "at_the_top": {"bonds_to_the_slab_Å": {"Ru1–Ru(s)": [2.37, 2.37, 2.84, 2.86, 2.94], "C2–Ru(s)": [2.15, 2.41], "H3–Ru(s)": [2.01], "C5–Ru(s)": [2.2], "C7–Ru(s)": [2.25], "C16–Ru(s)": [2.4], "H17–Ru(s)": [1.71], "C19–Ru(s)": [2.25], "C20–Ru(s)": [2.24], "C22–Ru(s)": [2.16], "C24–Ru(s)": [2.22]}, "own_bonds_Å": {"C2–H3": 1.15, "C2–C5": 1.48, "C5–C7": 1.44, "Ru1–C9": 2.16, "C7–C9": 1.47, "C12–C16": 1.52, "C16–C19": 1.49, "C19–C20": 1.46, "C20–C22": 1.46, "C22–C24": 1.48, "Ru1–C26": 2.38, "C24–C26": 1.45, "Ru1–C28": 2.27, "C19–C28": 1.46, "C26–C28": 1.42}, "bader_charge_e": -0.85, "bader_charges_e": {"Ru1": 0.27, "C2": -0.24, "C5": -0.16, "C7": -0.1, "C9": -0.16, "C12": 0.03, "C16": -0.09, "C19": -0.08, "C20": -0.17, "C22": -0.11, "C24": -0.11, "C26": -0.1, "C28": -0.11}, "work_function_eV": {"clean": 5.2, "with_it": 4.14}, "d_band_centre_of_the_bonded_atoms_when_clean_eV": -1.37, "largest_move_of_a_slab_atom_Å": 0.22, "wavenumbers_cm-1": "948i 74 87 97 112 141 155 171 194 204 212 217 274 283 284 301 320 325 366 378 424 431 433 450 473 494 520 547 557 583 632 649 708 730 753 799 816 825 838 849 879 882 913 955 959 962 975 989 1017 1029 1053 1054 1065 1113 1118 1136 1179 1219 1263 1278 1291 1310 1340 1342 1356 1362 1370 1406 1419 1434 1442 1724 2438 2622 2672 2892 2919 2929 2938 2948 2975 3002 3019 3022 3029 3060 3076", "structure_Å": "Ru1 0.00 0.00 1.46; C2 4.33 -0.86 1.67; H3 5.39 -1.29 1.76; H4 4.30 -0.07 2.46; C5 3.33 -1.95 1.78; H6 3.76 -2.99 1.85; C7 2.02 -1.84 2.37; H8 1.56 -2.81 2.63; C9 1.39 -0.66 2.97; H10 0.82 -0.89 3.88; H11 2.06 0.20 3.12; C12 -3.15 -2.28 3.39; H13 -3.74 -3.20 3.36; H14 -3.21 -1.85 4.40; H15 -2.10 -2.55 3.19; C16 -3.67 -1.29 2.36; H17 -3.20 -2.25 1.27; H18 -4.76 -1.15 2.45; C19 -2.98 0.03 2.26; C20 -3.73 1.18 1.79; H21 -4.85 1.08 1.84; C22 -3.21 2.55 1.85; H23 -3.89 3.31 2.25; C24 -1.78 2.69 2.17; H25 -1.47 3.69 2.50; C26 -1.11 1.59 2.84; H27 -0.27 1.83 3.50; C28 -1.70 0.30 2.93; H29 -1.38 -0.38 3.71; Ru(s) 1.25 0.92 -0.33; Ru(s) -0.68 -1.42 -0.31; Ru(s) -0.79 2.44 0.20; Ru(s) -2.57 0.32 0.07; Ru(s) 1.91 -1.63 0.13; Ru(s) 5.77 -1.29 -0.22; Ru(s) 3.79 0.46 0.07; Ru(s) -4.34 -1.75 0.10; Ru(s) -3.43 2.88 -0.27"}}, "notes": ["Whatever has over nine atoms other than H is in a wider cell than the rest. Each energy is taken against its own cell's clean slab."], "doubts": ["Some of these results are doubtful; see the notes after them."], "notes_on_the_results": {"doubts": ["Ru(CH2CHCHCH2)(PhEt)* has a ring that lies on the slab, and holds its Ru by only one carbon, so it's well on the way to splitting.", "Ru(cyclo[C(CHCH3)CHCHCHCHCH])(CH2CHCHCH2)* is 0.19 eV higher in rev-vdW-DF2 in the lowest pose found with no bond past the usual limit."]}, "run_times": ["a search for a fragment's poses with the learned potential PET-MAD (125 atoms): 1,212 s on 16 vCPUs (AMD EPYC).", "a search for a step's saddles with the learned potential PET-MAD, 2 runs (125 atoms): 1,215 to 1,372 s each on 16 vCPUs (AMD EPYC, Intel Xeon).", "rev-vdW-DF2 search for a saddle and its ends in our DFT code, with the learned potential PET-MAD choosing the steps, 3 runs (125 atoms): 1,729 to 6,121 s each on 16 vCPUs (AMD EPYC, Intel Xeon).", "rev-vdW-DF2 relaxation of a slab in our DFT code (96 atoms): 107 s on 16 vCPUs (Intel Xeon).", "rev-vdW-DF2 single point on a slab in our DFT code, with a search for lower electronic states, 3 runs (96 to 125 atoms): 45 to 522 s each on 16 vCPUs (AMD EPYC, Intel Xeon).", "r²SCAN+rVV10 single point on a slab in our DFT code, with a search for lower electronic states, 2 runs (96 to 125 atoms): 422 to 1,135 s each on 16 vCPUs (Intel Xeon).", "optB88-vdW single point on a slab in our DFT code, with a search for lower electronic states, 2 runs (96 to 125 atoms): 58 to 70 s each on 16 vCPUs (AMD EPYC).", "RPBE single point on a slab in our DFT code, with a search for lower electronic states, 2 runs (96 to 125 atoms): 39 to 67 s each on 16 vCPUs (AMD EPYC, Intel Xeon).", "searches for saddles and their ends with a learned potential, and not DFT (125 atoms): 29 s on one shared H100.", "rev-vdW-DF2 force constants of an adsorbate by finite differences in our DFT code, 5 runs (125 atoms): 1,406 to 3,218 s each on 16 vCPUs (AMD EPYC, Intel Xeon)."]}